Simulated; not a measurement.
{"formula": "Tl4ThSe4", "space_group": "C2/m", "property": "refractive index and optical absorption", "method": {"name": "r²SCAN+rVV10 by independent particles, moved to HSE06's gap, without excitons, local fields, phonons or spin–orbit coupling", "program": "dft", "known_error": "In our tests on 54 crystals with direct gaps over 1.2 eV, it missed the refractive index measured below the gap by 3% on average, while Abbe numbers were about a quarter too high, and absorption near the edge was often only half the measured."}, "notes": ["If p, d or f levels of Tl form a band edge, spin–orbit coupling mixes them, which can shrink the spread between polarisations.", "The onsets share the error of HSE06's gap. In our tests on 56 compounds of Tl, Pb or Bi, HSE06 without spin–orbit coupling missed the measured gap by 0.5 eV on average, and was usually too wide.", "Coordinates of k are in the reciprocal axes of the conventional cell.", "The remaining notes are on the crystal's structure and ground state.", "The gap in r²SCAN+rVV10 is typically 20 to 30% too narrow, by our tests.", "With spin–orbit coupling a gap in r²SCAN+rVV10 is usually too narrow, so it needn't be nearer the real one than the gap without."], "caution": "Some of these results are doubtful; see the notes after them.", "values": {"refractive_index_at_long_wavelengths": 3.0, "electronic_permittivity": 9.0, "refractive_index_at_589_nm": 3.56, "refractive_index_at_589_nm_by_polarisation": {"along b": 3.45, "at 50° from c": 3.48, "at 19° from a": 3.75}, "birefringence_at_long_wavelengths": 0.055, "birefringence_at_589_nm": 0.303, "abbe_number": null, "onset_of_direct_absorption_at_1_per_μm_eV": 2.07, "onset_above_band_gap_eV": 0.3, "onset_of_direct_absorption_at_10_per_μm_eV": 2.74, "direct_absorption_at_589_nm_per_μm": 1.3, "efficiency_of_an_ideal_solar_cell_0.5_μm_thick_by_direct_absorption_percent": 17.1}, "structure": {"cell": {"a": 14.065, "b": 4.335, "c": 10.665, "beta": 120.56}, "sites": [["Tl", "4i", 0.1872, 0, 0.7553], ["Tl", "4i", 0.4195, 0, 0.5985], ["Th", "2a", 0, 0, 0], ["Se", "4i", 0.1748, 0, 0.3009], ["Se", "4i", 0.3885, 0, 0.0599]], "relaxed_in": "r²SCAN+rVV10", "starting_structure": "a calculated one from the Alexandria database"}, "ground_state": {"method": "r²SCAN+rVV10", "program": "dft", "energy_above_hull_meV_per_atom": 0, "magnetic_order": "none"}, "notes_on_the_results": {"notes": ["Every transition is moved up by 0.21 eV, which makes the least direct gap 2.03 eV, as in HSE06. The band gap in HSE06 is 1.78 eV, and without phonons nothing is absorbed between the two.", "The transition across r²SCAN+rVV10's least direct gap, at a point near k = (0.21, 0, −0.22), is allowed: its Kane energy 2|p|²/m is 1.64 eV, as a mean over polarisations.", "Some polarisation reaches 1 per μm at 2.03 eV, and at 2.37 eV all of them do, a spread of 0.33 eV. The first polarisation lies at 11° from a and the last at 52° from c, 79° apart.", "Up to 9 eV, the mean ε₂, smoothed by 0.1 eV, has a peak of 17 at 3.9 eV.", "Light of 589 nm lies above the direct gap, so the index there is the real part of a complex one, which we haven't tested and which can change fast with the wavelength. The mean index rises by 0.5335 from 656 to 486 nm, for an Abbe number of 4.8, which doesn't count, since the crystal absorbs at or near those wavelengths.", "Sunlight (AM1.5G) offers 20.2 mA/cm² above the band gap of 1.78 eV, of which a film 500 nm thick on a mirror, with no reflection at its front, absorbs 12.7 by direct transitions. With only the radiative loss of a perfect absorber with that gap, a film's efficiency would be 17.1%.", "Spin–orbit coupling, which is left out, narrows the least direct gap by 0.25 eV, and may move the onsets by as much. The absorption at 589 nm could then be much stronger."]}, "run_times": {"this_property": ["HSE06 single point with band energies (9 atoms, 36 k-points, bands at 7 k-points): 21 s on 16 vCPUs (Intel Xeon).", "r²SCAN+rVV10 single point with independent-particle optics (9 atoms, 81 k-points, 126 bands, k·p interpolation between the k-points): 84 s on 4 vCPUs (Intel Xeon).", "r²SCAN+rVV10 single point with independent-particle optics (9 atoms, 81 k-points, 1 k-point for the optics, 30 empty bands): 47 s on 4 vCPUs (Intel Xeon).", "Together these used 14 vCPU-minutes."]}}